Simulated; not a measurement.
{"formula": "BaSr2O3", "space_group": "Immm", "property": "point defect", "of": {"defect": "interstitial Sr"}, "method": {"name": "DD-RSH-CAM supercell at one k-point, with the atoms held where r²SCAN left them after a search in PBEsol, and corrected for its size", "program": "VASP 6.6.1, with our DFT code for the band gap and the permittivities, and pydefect 0.10.1 for the correction"}, "notes": ["Charges from +2 to 0 were calculated, in a supercell of 54 atoms whose images lie 11.2 Å apart. There, at one mean-value k-point, away from Γ, VASP relaxed seven defect structures with PBEsol, and then, with r²SCAN, the best at each charge that the defect held. A relaxation stops, often at its first step in the second functional, once it is predicted to gain under 4 meV more in the first or 8 meV in the second, and that gain is counted. One that runs out of steps may have up to 50 meV left. The size correction (after Kumagai and Oba) uses a static permittivity of 24 to 33 by axis.", "Only its likeliest places were calculated, so a lower one may have been missed.", "The remaining notes are on the crystal's structure and ground state.", "The gap in r²SCAN is typically 20 to 30% too narrow, by our tests."], "caution": "Some of these results are doubtful; see the notes after them.", "values": {"stable_charges": null, "transition_levels": null}, "structure": {"cell": {"a": 3.726, "b": 5.301, "c": 11.267}, "sites": [["Ba", "2a", 0, 0, 0], ["Sr", "4i", 0, 0, 0.3316], ["O", "2d", 0.5, 0, 0.5], ["O", "4j", 0.5, 0, 0.1783]], "relaxed_in": "r²SCAN", "starting_structure": "a calculated one from the Alexandria database"}, "ground_state": {"method": "r²SCAN", "program": "our DFT code", "energy_above_hull_meV_per_atom": 25, "magnetic_order": "none"}, "notes_on_the_results": {"notes": ["VASP then ran DD-RSH-CAM on three of the defect's structures and on the perfect cell, with the atoms held. Those are the states that were stable in r²SCAN or might become so, and the hybrid hasn't tested any other charge. The valence-band top is the perfect cell's highest level, moved by r²SCAN's step from its k-point to the true top, and the gap of 5.4 eV is DD-RSH-CAM's by our DFT code. DD-RSH-CAM's share of exact exchange falls from 100% at short range to 27% at long range, which is the inverse of the crystal's electronic permittivity, and is half way between at 0.3 Å.", "Its levels in DD-RSH-CAM aren't settled, since at a charge of +1 and 0 a carrier has a wide orbital, which in so small a cell gains up to 0.5 eV too much by exchange with itself.", "Counting from the valence-band top, the study from r²SCAN's energies, in HSE06's gap of 3.9 eV, has (+2/+1) not settled; (+1/0) not settled. Not all of that study's levels are settled.", "These further numbers aren't settled. By DD-RSH-CAM's own states, at +2, +1 and 0, (+2/+1) lies 0.57 eV below the conduction-band bottom, and (+1/0) lies 0.13 eV below the conduction-band bottom. The energy of an electron in a wide orbital depends on the cell. At its one k-point, the perfect crystal's lowest empty level lies 0.35 eV above the conduction-band bottom, and the electron gains up to 0.48 eV by exchange with itself.", "Another form of this crystal is 4 meV per atom lower, so this one may be unstable to a distortion that this supercell can't hold."], "on_the_method": {"known_error": "This sort of defect wasn't checked systematically, but donors' levels deeper than 0.1 eV were 0.4 eV from measured ones on average, and anion vacancies' 0.2 eV."}}, "run_times": {"this_property": ["Our DFT code, r²SCAN DFPT permittivity and Born charges with their ground state (6 atoms, 135 k-points, further k-points of its own for the field's response): 23 s on 4 vCPUs (AMD EPYC).", "Our DFT code, RPA@r²SCAN dielectric matrix at one q-point with its ground state (6 atoms, 9 k-points, 999 empty bands, 150 eV screening cutoff): 11 s on 16 vCPUs (Intel Xeon).", "Our DFT code, DD-RSH-CAM single point (6 atoms, 72 k-points): 28 s on 16 vCPUs (Intel Xeon).", "Our DFT code, DD-RSH-CAM's screened stand-in single point with band energies (6 atoms, 72 k-points, bands at 1 k-point): 43 s on 16 vCPUs (Intel Xeon).", "Our DFT code, r²SCAN single point (6 atoms, 72 k-points): 7 s on 4 vCPUs (AMD EPYC).", "Our DFT code, HSE06 single point with band energies (6 atoms, 72 k-points, bands at 1 k-point): 9 s on 16 vCPUs (AMD EPYC).", "Our DFT code, r²SCAN single point with band energies (6 atoms, 243 k-points, bands at 4 k-points): 8 s on 4 vCPUs (AMD EPYC).", "Our DFT code, r²SCAN DFPT Γ-point phonons, permittivity and Born charges with their ground state (6 atoms, 135 k-points, further k-points of its own for the field's response): 19 s on 16 vCPUs (AMD EPYC).", "pydefect, finite-size charge corrections, 14 runs: 2 to 3 s each on 4 vCPUs (AMD EPYC), summing to 37 s.", "Its runs, timed or not, include those on the perfect crystal, and the semilocal search for the defect's structures."]}}